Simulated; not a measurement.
{"formula": "Mg4Te3Se", "space_group": "P-4m2", "property": "Raman spectrum", "method": {"name": "harmonic modes at Γ, from force constants by displacements in r²SCAN+rVV10, and Born charges and Raman tensors by perturbation theory in r²SCAN, with Placzek's formula for a powder's areas at 532 nm and 300 K, off resonance", "program": "The DFT code, with our own scripts for the modes, their symmetries and their areas", "known_error": "In our tests on 40 insulators, half of 110 measured Raman lines were met within 1.4%, and nine in ten within 7%; the line of largest area was the one that is measured strongest in 8 of 10 crystals (whose spectra we took from memory), and no efficiency was set against a measured one."}, "notes": ["Strongest means of largest area. Widths aren't calculated, and a narrow line may stand taller.", "Only a few kinds of bond are examined in naming a mode's motion, so it may also stretch others.", "The values leave out spin–orbit coupling.", "The remaining notes are on the crystal's structure and ground state.", "The gap in r²SCAN+rVV10 is typically 20 to 30% too narrow, by our tests.", "With spin–orbit coupling a gap in r²SCAN+rVV10 is usually too narrow, so it needn't be nearer the real one than the gap without."], "caution": "Some of these results are doubtful; see the notes after them.", "values": {"lines_allowed_by_symmetry": 14, "strongest_line_cm-1": 287, "strongest_line_percent_of_area": 59, "strongest_line_efficiency_1e-9_per_cm_per_sr": 78, "total_efficiency_1e-9_per_cm_per_sr": 130, "lines": [{"frequency_cm-1": 46, "symmetry": "E", "area_percent_of_strongest": null, "kinetic_energy_and_motion": "Te 74%, Mg 17%"}, {"frequency_cm-1": 48, "symmetry": "E", "area_percent_of_strongest": null, "kinetic_energy_and_motion": "Te 82%, Mg 17%"}, {"frequency_cm-1": 71, "symmetry": "E", "area_percent_of_strongest": "<1", "kinetic_energy_and_motion": "Se 50%, Te 28%, Mg 23%"}, {"frequency_cm-1": 86, "symmetry": "A1", "area_percent_of_strongest": 28, "kinetic_energy_and_motion": "Te 90%"}, {"frequency_cm-1": 96, "symmetry": "B2", "area_percent_of_strongest": "<1", "kinetic_energy_and_motion": "Te 56%, Se 33%"}, {"frequency_cm-1": 134, "symmetry": "B2", "area_percent_of_strongest": "<1", "kinetic_energy_and_motion": "Te 58%, Se 41%"}, {"frequency_cm-1": 236, "symmetry": "E", "area_percent_of_strongest": "<1", "kinetic_energy_and_motion": "Mg 83%, Te 17%; stretches Mg–Te"}, {"frequency_cm-1": 242, "symmetry": "E", "area_percent_of_strongest": 6, "kinetic_energy_and_motion": "Mg 83%, Te 16%; stretches Mg–Te"}, {"frequency_cm-1": 246, "symmetry": "E", "area_percent_of_strongest": 3, "kinetic_energy_and_motion": "Mg 82%; stretches Mg–Te"}, {"frequency_cm-1": 248, "symmetry": "B2", "area_percent_of_strongest": 8, "kinetic_energy_and_motion": "Mg 82%; stretches Mg–Te"}, {"frequency_cm-1": 254, "symmetry": "E", "area_percent_of_strongest": 19, "kinetic_energy_and_motion": "Mg 77%, Se 18%; stretches Mg–Se"}, {"frequency_cm-1": 287, "symmetry": "A1", "area_percent_of_strongest": 100, "kinetic_energy_and_motion": "Mg 95%"}, {"frequency_cm-1": 298, "symmetry": "A1", "area_percent_of_strongest": 3, "kinetic_energy_and_motion": "Mg 94%; stretches Mg–Te"}, {"frequency_cm-1": 299, "symmetry": "B2", "area_percent_of_strongest": 1, "kinetic_energy_and_motion": "Mg 89%; stretches Mg–Te"}], "optical_modes_by_where_symmetry_allows_them": {"Raman": "3A1", "Raman and infrared": "4B2 + 7E"}, "mean_electronic_permittivity": 4.83}, "structure": {"cell": {"a": 4.476, "c": 12.533}, "sites": [["Mg", "2g", 0, 0.5, 0.1314], ["Mg", "2g", 0, 0.5, 0.6074], ["Te", "1a", 0, 0, 0], ["Te", "2f", 0.5, 0.5, 0.2623], ["Se", "1d", 0, 0, 0.5]], "relaxed_in": "r²SCAN+rVV10", "starting_structure": "a calculated one from the Materials Project"}, "ground_state": {"method": "r²SCAN+rVV10", "program": "dft", "energy_above_hull_meV_per_atom": 19, "magnetic_order": "none"}, "notes_on_the_results": {"notes": ["Its lines under 50 cm⁻¹ aren't counted among the strongest, in the shares or in the efficiencies. They lie close to the laser's own line, and their areas go nearly as the inverse square of an unsure frequency. As calculated, and in percent of the strongest line above 50 cm⁻¹, those areas are under 1 at 46 and under 1 at 48 cm⁻¹.", "In the vibration at 287 cm⁻¹, with the largest move of an atom taken as 0.1 Å, the first-order changes of length include +0.05 Å for Mg–Se (2.61 Å long) and −0.06 to +0.01 Å for Mg–Te (2.77 to 2.78 Å long).", "For the three strongest lines above 50 cm⁻¹, the sites with at least 15% of the kinetic energy are: Mg2 (94%) in the A1 line at 287 cm⁻¹; Te2 (90%) in the A1 line at 86 cm⁻¹; Mg2 (74%) and Se (18%) in the E line at 254 cm⁻¹. An element's sites are numbered in the structure's order.", "With a least direct gap of only 2.76 eV in r²SCAN+rVV10, the Raman strengths are rough, and in our test a gap of 1.2 eV gave ZnO the wrong strongest line. They grow fast as a gap narrows, so any error in the gap shows in them, and a laser of 2.33 eV that is near the real gap, or above it, gives other strengths, by resonance.", "Polar modes are given at their transverse frequencies, with only the Raman area that is scattered within about 15 cm⁻¹ of those. Their longitudinal and oblique waves scatter at other frequencies, up to 305 cm⁻¹, and are left out of the lines, the total and the shares.", "A separate calculation of its harmonic spectrum, by frozen waves, found no imaginary mode at its own wavevectors."]}, "run_times": {"this_property": ["r²SCAN+rVV10 finite-difference Γ-point phonons with their ground state (8 atoms, 72 k-points): 41 s on 16 vCPUs (AMD EPYC).", "r²SCAN DFPT permittivity and Born charges with their ground state (8 atoms, 72 k-points, further k-points of its own for the field's response): 16 s on 16 vCPUs (AMD EPYC).", "r²SCAN DFPT Raman tensors and χ⁽²⁾ with their ground state (8 atoms, 50 k-points, 324-point k-mesh for the density and further k-points of its own for the field's response): 2.3 min on 16 vCPUs (AMD EPYC).", "Together these used 52 vCPU-minutes."]}}